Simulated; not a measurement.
{"formula": "Cs2LiZrBr6", "space_group": "R-3m", "property": "magnetic ordering temperature, exchange couplings and magnons", "method": {"name": "r²SCAN+rVV10 fit to collinear orders' energies, with a classical Monte Carlo", "program": "The DFT code and UppASD 6.0.2", "known_error": "On insulators in our tests, it came within a quarter of the measured ordering temperature for 8 of 17, and was mostly too high."}, "notes": ["These values belong to the calculated collinear order, which may well not be the real one, and another order would have others.", "The couplings are from the energies of collinear orders, with the relaxed crystal held. 10 runs were made, in cells of up to 40 atoms. The k-meshes have 16 to 32 points. The order's distortion, which is averaged out of the structure, is left out of these runs too. It lowers the calculated order, so the model can understate that order's stability and its ordering temperature.", "The Curie–Weiss temperature is much rougher than an ordering temperature, and can have the wrong sign where couplings compete.", "With the same couplings, quantum spins S would have mean-field and Curie–Weiss temperatures (S + 1)/S times as large as these classical ones.", "An element's sites are numbered as they come in the structure.", "The remaining notes are on the crystal's structure and ground state.", "Without a U, the gap in r²SCAN+rVV10 of a compound with moments on an open d shell can be several times too narrow.", "r²SCAN+rVV10 can choose the wrong magnetic order, or give one to a crystal that really has none."], "caution": "Some of these results are doubtful; see the notes after them.", "values": {"neel_temperature_K": null}, "structure": {"cell": {"a": 7.668, "c": 37.643}, "sites": [["Cs", "6c", 0, 0, 0.1248], ["Cs", "6c", 0, 0, 0.2915], ["Li", "6c", 0, 0, 0.4155], ["Zr", "3a", 0, 0, 0], ["Zr", "3b", 0, 0, 0.5], ["Br", "18h", 0.1659, 0.8341, 0.4587], ["Br", "18h", 0.1661, 0.8339, 0.0412]], "relaxed_in": "r²SCAN+rVV10", "starting_structure": "a calculated one from the Alexandria database"}, "ground_state": {"method": "r²SCAN+rVV10", "program": "dft", "energy_above_hull_meV_per_atom": 22, "magnetic_order": "antiferromagnetic"}, "notes_on_the_results": {"notes": ["Those differ slightly, which adds to the error of any difference between the runs, and can by itself fail a check.", "The fit is too poor for any of the figures below to be given as a value. Such a misfit comes from couplings of more than two spins, from orbitals that are filled differently in different orders, or from longer couplings than could be fitted.", "They are fitted to E = −Σ J e·e over pairs of unit vectors, so a positive J favours parallel spins. There are 3 couplings, out to 7.7 Å, which take in those of longer bonds. Of the couplings, 2 are too small to tell from none, and taken as none. The fit misses the energies by 9.3 meV per spin, where those energies span 51 meV per spin. The spins are Zr1 1.0 and Zr2 1.0 μB, by the orders' net moments.", "The chief couplings in meV, each with the first atom's number of such neighbours and how their spins lie: Zr1–Zr2 +5.06 (6 at 7.68 Å, 67% opposed).", "All of one atom's couplings add up to: Zr1 −10.1, Zr2 −10.1 meV. In such a sum each counts as positive where it favours this order. In the model, parallel spins lie 20 meV per spin below this order, with the structure held.", "Cooled in UppASD, the model ends in another collinear order, 20 meV per spin below this order. In that state the Zr1–Zr2 pairs at 7.68 Å that are opposed in this order have a mean cosine of +1.00.", "In a classical Monte Carlo (UppASD) the cooled state orders at 84 K, against 117 K in mean field. That state isn't the collinear order that was calculated. The Curie–Weiss temperature is +117 K for these classical spins.", "The remaining notes are on the crystal's structure and ground state.", "In its magnetic order, a distortion strains the crystal by up to 0.4% and shifts atoms by up to 0.04 Å, which is averaged out in the structure that is given."]}, "run_times": {"this_property": ["r²SCAN+rVV10 single point, 9 runs (spin-polarised): from 9 s (20 atoms, 32 k-points) to 74 s (40 atoms, 16 k-points) on 16 vCPUs, summing to 7.2 min.", "r²SCAN+rVV10 single point (20 atoms, 32 k-points, spin-polarised): 36 s on 16 vCPUs (Intel Xeon).", "UppASD, classical Heisenberg Monte Carlo temperature scan with the model's ground state (4 spins and 12 couplings per cell, supercells of some thousands of spins): 22 s on 16 vCPUs (AMD EPYC).", "Together these used 2.2 vCPU-hours."]}}